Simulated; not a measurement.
{"formula": "Ba4SbAsO", "space_group": "I4mm", "property": "piezoelectric response", "method": {"name": "r²SCAN+rVV10, from the Berry phases and stresses of strained cells, the Born charges and the vibrations at Γ, at 0 K, with the response to a field in r²SCAN", "program": "dft", "known_error": "In our tests of r²SCAN on three crystals like wurtzite, d₃₃ was 2 to 20% from the measured one, and a soft crystal's coefficients, or those whose electrons' and atoms' parts largely cancel, can be much further off."}, "notes": ["The coefficients are the independent ones of one domain, in Voigt's notation, with x along a and y in the plane of a and b. e is for a held strain, and d for a free crystal. Both change sign in the inverted crystal.", "The values leave out spin–orbit coupling.", "The remaining notes are on the crystal's structure and ground state.", "Without spin–orbit coupling, a narrow gap in r²SCAN+rVV10 of a compound of Sb, Te, Hg or Tl can be too wide as well as too narrow.", "With spin–orbit coupling a gap in r²SCAN+rVV10 is usually too narrow, so it needn't be nearer the real one than the gap without."], "values": {"largest_longitudinal_e_C_per_m2": 0.4, "largest_longitudinal_d_pC_per_N": 7.9, "largest_shear_d_pC_per_N": 7.4, "size_of_hydrostatic_d_pC_per_N": 2.8, "largest_longitudinal_g_mV_m_per_N": 53.1, "largest_thickness_coupling_k2_percent": 1.6, "largest_shear_thickness_coupling_k2_percent": 0.6, "largest_clamped_film_e31f_C_per_m2": 0.2, "largest_harvesting_figure_GPa": 0.28, "e_C_per_m2": {"e15": 0.1, "e31": -0.06, "e33": 0.4}, "d_pC_per_N": {"d15": 5.8, "d31": -2.6, "d33": 7.9}, "elastic_constants_GPa": {"C11": 68.7, "C12": 27.3, "C13": 23.7, "C33": 65.7, "C44": 17.9, "C66": 24.9}}, "structure": {"cell": {"a": 5.152, "c": 18.189}, "sites": [["Ba", "2a", 0, 0, 0], ["Ba", "2a", 0, 0, 0.3555], ["Ba", "4b", 0, 0.5, 0.163], ["Sb", "2a", 0, 0, 0.8051], ["As", "2a", 0, 0, 0.5342], ["O", "2a", 0, 0, 0.1422]], "relaxed_in": "r²SCAN+rVV10", "starting_structure": "a calculated one from the Open Quantum Materials Database"}, "ground_state": {"method": "r²SCAN+rVV10", "program": "dft", "energy_above_hull_meV_per_atom": 0, "magnetic_order": "none"}, "notes_on_the_results": {"notes": ["The longitudinal e is largest in size along c, at +0.40 C/m². Of that, −0.22 comes from the electrons with the atoms held, and +0.62 from the atoms' shifts.", "A plate's most nearly longitudinal thickness vibration has a coupling k² of up to 1.6%, with the plate's normal along c. Along it, the static permittivity with the cell held is 16.5, and the stiffness against stretching is 66 GPa. A shear thickness vibration's k² is up to 0.6%, with the normal along (x, y, z) = (0.47, 0.47, 0.74). Its motion is along (x, y, z) = (−0.51, −0.51, 0.69), with an e of 0.17 C/m² in size and a stiffness at zero field of 22.7 GPa. The static permittivity along that normal is 22.7.", "In a film that its substrate holds in the plane, the transverse coefficient e₃₁,f, which is the charge on its faces for a stretch in the plane, is up to 0.20 C/m² in size, with the film's normal along c. With that normal, e₃₁,f is −0.20 C/m² for any stretch in the plane. Of the −0.20, +0.18 comes from the electrons with the atoms held, and −0.38 from the atoms' shifts, to which the vibration at 258 cm⁻¹ (93% O, by kinetic energy) gives −0.22. The harvesting figure e₃₁,f²/ε is up to 0.28 GPa, with the normal along c, where the film's relative permittivity is 16.7.", "In size, the largest longitudinal d is 7.9 pC/N, along c. The largest voltage coefficient g of a plate with electrodes on its faces, which is d over the free crystal's permittivity, both along its normal, is 53.1 mV m/N, along c. The largest shear coefficient of any cut is 7.4 pC/N in size, with the field along any direction 47° from c, and the shear in a plane that contains the field. The hydrostatic coefficient, which is the polarisation that an equal pressure on all sides gives, is 2.8 pC/N in size. For a field along the polar axis, in whichever sense gives the larger result, the least of the three principal strain coefficients is −2.6 pC/N."]}, "run_times": {"this_property": ["r²SCAN+rVV10 finite-difference Γ-point phonons with their ground state (7 atoms, 100 k-points): 48 s on 16 vCPUs (AMD EPYC).", "r²SCAN DFPT permittivity and Born charges with their ground state (7 atoms, 100 k-points, 600-point k-mesh for the density and further k-points of its own for the field's response): 65 s on 16 vCPUs (AMD EPYC).", "r²SCAN+rVV10 single point with Berry-phase polarisation, 5 runs (7 atoms, 9×9×9 k-mesh): 9 to 28 s each on 16 vCPUs (AMD EPYC), summing to 96 s.", "Together these used 56 vCPU-minutes."]}}